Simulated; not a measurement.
{"formula": "Sc2FePt3Si4", "space_group": "P-4m2", "property": "plasma frequency and Fermi velocity", "method": {"name": "r²SCAN", "program": "The DFT code and BoltzTraP2 26.3.1", "known_error": "In our tests on 28 metals, its plasma frequencies missed the measured ones by 13% in the median and were mostly too high, most of all in the magnets Fe and FeSn, at 1.7 and 2.6 times the measured."}, "notes": ["BoltzTraP2 interpolated the bands from 1989 irreducible k-points. The sums over the Fermi surface are at 300 K, without spin–orbit coupling, averaged over magnetic domains. The plasma frequency is Drude's, unscreened. All electrons are taken to have one mean free path λ, which isn't calculated. Correlations that make electrons heavier are left out.", "These are the figures of the magnetic order that is given, and can change much with that order.", "The remaining notes are on the crystal's structure and ground state.", "r²SCAN puts the magnetic metals Cr, Fe and Co too low in energy beside many of their compounds, so one that has been made can seem unstable, most of all where that element is among its competing phases.", "r²SCAN can give a metal moments that are too large, or that the real one lacks, and can choose the wrong order."], "caution": "The crystal's structure or ground state is in some doubt; see the notes after the results.", "structure": {"cell": {"a": 3.885, "c": 10.462}, "sites": [["Sc", "2g", 0, 0.5, 0.2336], ["Fe", "1a", 0, 0, 0], ["Pt", "1b", 0.5, 0.5, 0], ["Pt", "2g", 0, 0.5, 0.6384], ["Si", "1c", 0.5, 0.5, 0.5], ["Si", "1d", 0, 0, 0.5], ["Si", "2g", 0, 0.5, 0.8641]], "relaxed_in": "r²SCAN", "starting_structure": "a calculated one from the Alexandria database"}, "values": {"plasma_frequency_eV": 2.77, "rms_fermi_velocity_1e5_m_per_s": 3.11, "resistivity_times_mean_free_path_1e-16_ohm_m2": 21.5, "lowest_plasma_frequency_eV": 1.89, "highest_plasma_frequency_eV": 3.12, "resistivity_times_mean_free_path_along_best_axis_1e-16_ohm_m2": 17.3, "resistivity_times_mean_free_path_along_worst_axis_1e-16_ohm_m2": 41.5}, "ground_state": {"method": "r²SCAN", "program": "dft", "energy_above_hull_meV_per_atom": 70, "magnetic_order": "antiferromagnetic"}, "notes_on_the_results": {"notes": ["The plasma frequency is 3.12 eV in the ab plane and 1.89 along c, with a root mean square of 2.77. On their own k-mesh, these sums have 0.48 states per eV and atom at the Fermi level.", "The resistivity times λ is 17.3 × 10⁻¹⁶ Ω m² in the ab plane and 41.5 along c, with a harmonic mean of 21.5.", "The remaining notes are on the crystal's structure and ground state.", "In its magnetic order, a distortion strains the crystal by up to 1.1% and shifts atoms by up to 0.05 Å, which is averaged out in the structure that is given."]}, "run_times": {"this_property": ["r²SCAN single point with band energies, 14 runs (20 atoms, 300 k-points, spin-polarised): from 65 s (bands at 54 k-points) to 3.0 min (bands at 320 k-points) on 16 vCPUs, summing to 31 min.", "BoltzTraP2, band interpolation and Boltzmann transport, 5 runs (20 atoms): from 5 s (18 bands, 54 irreducible k-points) to 23 s (20 bands, 1,989 irreducible k-points) on 4 vCPUs (Intel Xeon), summing to 46 s.", "Together these used 8.4 vCPU-hours."]}}